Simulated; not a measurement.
{"formula": "Ca3Au7Ga4", "space_group": "C2/m", "property": "electric field gradients and quadrupole couplings", "method": {"name": "r²SCAN", "program": "dft", "known_error": "These runs use's own PAW data, which differ from the ground state's."}, "notes": ["The gradients are for atoms at rest. Vzz is the tensor's principal value of largest size. A coupling is the size of eQVzz/h, for the isotope's tabulated quadrupole moment Q (Stone, IAEA, INDC(NDS)-0833, 2021). A site's number counts its element's sites in the structure's order.", "Spin–orbit coupling is left out, which can move the gradients at and beside Au. In our tests it moved some heavy elements' by next to nothing, and Bi's in Bi₂Se₃ by over half."], "caution": "Some of these results are doubtful; see the notes after them.", "structure": {"cell": {"a": 16.359, "b": 4.403, "c": 9.394, "beta": 124.62}, "sites": [["Ca", "2a", 0, 0, 0], ["Ca", "4i", 0.3201, 0, 0.315], ["Au", "2c", 0, 0, 0.5], ["Au", "4i", 0.1352, 0, 0.8705], ["Au", "4i", 0.3152, 0, 0.6848], ["Au", "4i", 0.4979, 0, 0.7273], ["Ga", "4i", 0.128, 0, 0.4085], ["Ga", "4i", 0.3227, 0, 0.9633]], "relaxed_in": "r²SCAN", "starting_structure": "a calculated one from the Alexandria database"}, "values": {"sites": {"Ca1": {"Vzz_1e21_V_per_m2": -1.68, "asymmetry": 0.62, "isotope": "43Ca", "quadrupole_coupling_size_MHz": 1.65, "highest_NQR_line_MHz": 0.34}, "Ca2": {"Vzz_1e21_V_per_m2": 1.32, "asymmetry": 0.8, "isotope": "43Ca", "quadrupole_coupling_size_MHz": 1.3, "highest_NQR_line_MHz": 0.259}, "Au1": {"Vzz_1e21_V_per_m2": 9.01, "asymmetry": 0.95, "Vzz_axis": "along b", "isotope": "197Au", "quadrupole_coupling_size_MHz": 119, "highest_NQR_line_MHz": 68.1}, "Au2": {"Vzz_1e21_V_per_m2": 21.5, "asymmetry": 0.55, "Vzz_axis": "at 70° to its shortest bond (to Ga)", "isotope": "197Au", "quadrupole_coupling_size_MHz": 285, "highest_NQR_line_MHz": 149}, "Au3": {"Vzz_1e21_V_per_m2": -16.9, "asymmetry": 0.18, "Vzz_axis": "along a (towards a neighbouring Au)", "isotope": "197Au", "quadrupole_coupling_size_MHz": 224, "highest_NQR_line_MHz": 113}, "Au4": {"Vzz_1e21_V_per_m2": 18.2, "asymmetry": 0.85, "Vzz_axis": "at 58° to its shortest bond (to Ga)", "isotope": "197Au", "quadrupole_coupling_size_MHz": 241, "highest_NQR_line_MHz": 134}, "Ga1": {"Vzz_1e21_V_per_m2": 2.33, "asymmetry": 0.03, "isotope": "69Ga", "quadrupole_coupling_size_MHz": 9.62, "highest_NQR_line_MHz": 4.81}, "Ga2": {"Vzz_1e21_V_per_m2": 4.78, "asymmetry": 0.65, "isotope": "69Ga", "quadrupole_coupling_size_MHz": 19.8, "highest_NQR_line_MHz": 10.6}}}, "ground_state": {"method": "r²SCAN", "program": "dft", "energy_above_hull_meV_per_atom": 12, "magnetic_order": "none"}, "notes_on_the_results": {"notes": ["At Au1, a coarser mesh of k-points changes the gradient by 7%.", "By Löwdin's projections in the DFT code, Au2's d orbitals hold 9.62 electrons, and dxy + dx²−y² − (dxz + dyz)/2 − dz² is −0.02, with z along the axis of Vzz; Au3's d orbitals hold 9.61 electrons, and dxy + dx²−y² − (dxz + dyz)/2 − dz² is +0.02, with z along the axis of Vzz; Au4's d orbitals hold 9.66 electrons, and dxy + dx²−y² − (dxz + dyz)/2 − dz² is −0.05, with z along the axis of Vzz. These counts move charge from anions to cations, so they compare only between sites with like neighbours, and to about 0.03 electron. A positive imbalance makes Vzz more positive, but uneven p orbitals, which aren't counted, often outweigh it.", "The gradient at Au1, Au2, Au3 and Au4 is less sure than the known error says. Those of linear gold(I) were 11 to 38% too small, and those of square-planar gold(III) up to 1.9 mm/s off, most of all where the measured one is near zero.", "At Ca1, Ca2, Ga1 and Ga2, a coarser mesh of k-points may change the gradient by up to a quarter, or by 0.04 × 10²¹ V/m² where it is small.", "Where the asymmetry is near 1, Vzz's sign and axis say little."]}, "run_times": {"this_property": ["r²SCAN single point with electric field gradients (14 atoms, 675 k-points): 43 s on 16 vCPUs (Intel Xeon).", "r²SCAN single point with electric field gradients on a coarser k-mesh as a check (14 atoms, 324 k-points): 2.2 min on 4 vCPUs (Intel Xeon).", "r²SCAN single point (14 atoms, 324 k-points): 23 s on 16 vCPUs (AMD EPYC).", "Together these used 27 vCPU-minutes."]}}